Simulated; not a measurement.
{"formula": "PtZn", "space_group": "P4/mmm", "property": "orbital make-up of the electronic states", "method": {"name": "r²SCAN, with Löwdin's projections of the states", "program": "our DFT code", "known_error": "In our tests on 61 crystals, our DFT code and VASP agreed within 0.05 eV on a centre and 1 point on a share nine times in ten, but another choice of orbitals often changes a share by 10 to 60% of itself, and typically moves a centre by 0.1 eV, or by 0.3 for an early metal's d and 0.7 for a metal's p."}, "notes": ["Our DFT code projects the states on free atoms' orbitals, made orthogonal by Löwdin's method, and our own script averages over energy, so counts and shares are approximate.", "A shell's centre is the mean energy of the middle 80% of its filled states, over all its element's atoms, and its marks are the means around their 10% and 90% points. Its count includes its share of the bonds, so a formally empty shell has one too.", "In our tests against measurement (in arXiv:1505.05245 and arXiv:2007.11150), r²SCAN put the d states of Zn and Cd 1.6 to 3.2 eV too high.", "Energies are from the Fermi level, and states are counted down to −12 eV, or −17 for Zn 3d. A shell may have gaps between its marks, so its centre is a mean and needn't be a level. Weight in a distant band can pull a mark far out, and the centre too.", "Densities of states are of both spins, and are converged to about 5%, except beside narrow peaks and in dips. Those at the Fermi level are averaged over about 0.1 eV, so beside a steep edge they take in its tail.", "These states are calculated without spin–orbit coupling, which would split Pt 5d."], "caution": "Some of these results are doubtful; see the notes after them.", "values": {"filled_shells": {"Pt 5d": {"electrons_per_atom": 9.3, "centre_eV": -3.38, "lower_mark_eV": -6.2, "upper_mark_eV": -1.6}, "Zn 3d": {"electrons_per_atom": 10.0, "centre_eV": -7.41, "lower_mark_eV": -7.9, "upper_mark_eV": -6.3}}, "states_at_the_fermi_level_per_eV_per_atom": 0.21, "mean_states_per_eV_per_atom_in_ranges_from_the_fermi_level": {"−1.5 to 0 eV": 0.34, "−0.3 to 0 eV": 0.22, "0 to 0.3 eV": 0.19, "0 to 1.5 eV": 0.24}, "shares_at_the_fermi_level_percent": {"Pt 5d": 42, "Zn 3d": 2, "the rest": 56}, "states_at_the_fermi_level_per_eV_per_atom_of_its_element": {"Pt 5d": 0.17, "Zn 3d": 0.008}}, "structure": {"cell": {"a": 2.855, "c": 3.471}, "sites": [["Pt", "1a", 0, 0, 0], ["Zn", "1d", 0.5, 0.5, 0.5]], "relaxed_in": "r²SCAN", "starting_structure": "a measured one from the Crystallography Open Database"}, "ground_state": {"method": "r²SCAN", "program": "our DFT code", "energy_above_hull_meV_per_atom": 0, "magnetic_order": "none"}, "notes_on_the_results": {"notes": ["Within 1.5 eV of the Fermi level the density of states, per eV and atom and averaged over about 0.1 eV, is highest (0.74) at the lower end of that range. Within 1.5 eV of the Fermi level it is lowest (0.17) at +0.30 eV.", "The rest of the states lies in shells that aren't named, such as most elements' outer s, or in no orbital, as between the atoms. At the Fermi level it is so large that the named shells are a poor description. Most metals' empty p shells aren't projected on, so their neighbours' counts and shares take in part of that weight.", "The remaining notes are on the crystal's structure and ground state.", "Learned potentials relaxed some other structures of this formula and put them higher, and DFT didn't calculate them, so one may still be lower."]}, "run_times": {"this_property": ["Our DFT code, r²SCAN single point with density of states (2 atoms, 1,440 k-points, 10,051-point k-mesh for the density of states): 7 s on 4 vCPUs (AMD EPYC)."]}}